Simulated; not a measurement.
{"formula": "C9H5ClN2OS", "space_group": "P-1", "property": "electric field gradients and quadrupole couplings", "method": {"name": "r²SCAN+rVV10", "program": "dft", "known_error": "In our tests on 74 crystals, 83 quadrupole couplings of various elements lay typically 10% from the measured ones, and within 25% four times in five, though small ones can be far off."}, "notes": ["The gradients are for atoms at rest. Vzz is the tensor's principal value of largest size. A coupling is the size of eQVzz/h, for the isotope's tabulated quadrupole moment Q (Stone, IAEA, INDC(NDS)-0833, 2021). A site's number counts its element's sites in the structure's order.", "Our tests had no ²H, and no ¹⁴N in a molecule. Where water or a CH₃, NH₃ or NH₄ group turns, a measured coupling is an average, and can be far smaller.", "The remaining notes are on the crystal's structure and ground state.", "In a crystal of molecules, the gap in r²SCAN+rVV10 was typically 35 to 45% narrower than by G₀W₀ in our tests."], "caution": "Some of these results are doubtful; see the notes after them.", "structure": {"cell": {"a": 4.429, "b": 9.115, "c": 11.934, "alpha": 110.66, "beta": 95.78, "gamma": 94.18}, "sites": [["C", "2i", 0.043, 0.2591, 0.4704], ["C", "2i", 0.0833, 0.2732, 0.8655], ["C", "2i", 0.0977, 0.3335, 0.389], ["C", "2i", 0.079, 0.7153, 0.7239], ["C", "2i", 0.117, 0.6095, 0.1379], ["C", "2i", 0.1846, 0.8656, 0.5542], ["C", "2i", 0.3021, 0.8396, 0.7481], ["C", "2i", 0.332, 0.9714, 0.1727], ["C", "2i", 0.3578, 0.9152, 0.6675], ["H", "2i", 0.0403, 0.6577, 0.7872], ["H", "2i", 0.1147, 0.1993, 0.7741], ["H", "2i", 0.2248, 0.9192, 0.4884], ["H", "2i", 0.2788, 0.4302, 0.4139], ["H", "2i", 0.3036, 0.3328, 0.9168], ["O", "2i", 0.4938, 0.087, 0.1482], ["N", "2i", 0.2777, 0.5146, 0.1361], ["N", "2i", 0.4045, 0.9633, 0.2781], ["S", "2i", 0.0609, 0.8493, 0.0556], ["Cl", "2i", 0.2754, 0.3257, 0.6091]], "relaxed_in": "r²SCAN+rVV10", "starting_structure": "a measured one from the Crystallography Open Database"}, "values": {"sites": {"C1": {"Vzz_1e21_V_per_m2": -3.23, "asymmetry": 0.86}, "C2": {"Vzz_1e21_V_per_m2": 2.75, "asymmetry": 0.99}, "C3": {"Vzz_1e21_V_per_m2": 2.22, "asymmetry": 0.28}, "C4": {"Vzz_1e21_V_per_m2": 2.43, "asymmetry": 0.29}, "C5": {"Vzz_1e21_V_per_m2": -3.73, "asymmetry": 0.03}, "C6": {"Vzz_1e21_V_per_m2": 2.04, "asymmetry": 0.24}, "C7": {"Vzz_1e21_V_per_m2": -3.6, "asymmetry": 0.89}, "C8": {"Vzz_1e21_V_per_m2": -2.18, "asymmetry": 0.76}, "C9": {"Vzz_1e21_V_per_m2": -2.25, "asymmetry": 0.27}, "H1": {"Vzz_1e21_V_per_m2": 2.88, "asymmetry": 0.06, "isotope": "2H", "quadrupole_coupling_size_MHz": 0.199, "highest_NQR_line_MHz": 0.152}, "H2": {"Vzz_1e21_V_per_m2": 2.66, "asymmetry": 0.06, "isotope": "2H", "quadrupole_coupling_size_MHz": 0.184, "highest_NQR_line_MHz": 0.14}, "H3": {"Vzz_1e21_V_per_m2": 2.84, "asymmetry": 0.07, "isotope": "2H", "quadrupole_coupling_size_MHz": 0.196, "highest_NQR_line_MHz": 0.151}, "H4": {"Vzz_1e21_V_per_m2": 2.87, "asymmetry": 0.08, "isotope": "2H", "quadrupole_coupling_size_MHz": 0.198, "highest_NQR_line_MHz": 0.152}, "H5": {"Vzz_1e21_V_per_m2": 2.67, "asymmetry": 0.05, "isotope": "2H", "quadrupole_coupling_size_MHz": 0.185, "highest_NQR_line_MHz": 0.141}, "O": {"Vzz_1e21_V_per_m2": 14.6, "asymmetry": 0.39, "isotope": "17O", "quadrupole_coupling_size_MHz": 9.05, "highest_NQR_line_MHz": 2.64}, "N1": {"Vzz_1e21_V_per_m2": -7.93, "asymmetry": 0.08, "isotope": "14N", "quadrupole_coupling_size_MHz": 3.92, "highest_NQR_line_MHz": 3.02}, "N2": {"Vzz_1e21_V_per_m2": -7.39, "asymmetry": 0.32, "isotope": "14N", "quadrupole_coupling_size_MHz": 3.65, "highest_NQR_line_MHz": 3.03}, "S": {"Vzz_1e21_V_per_m2": -25.2, "asymmetry": 0.73, "isotope": "33S", "quadrupole_coupling_size_MHz": 42.3, "highest_NQR_line_MHz": 23.0}, "Cl": {"Vzz_1e21_V_per_m2": 34.9, "asymmetry": 0.08, "Vzz_axis": "towards a neighbouring C", "isotope": "35Cl", "quadrupole_coupling_size_MHz": 69.0, "highest_NQR_line_MHz": 34.6}}}, "ground_state": {"method": "r²SCAN+rVV10", "program": "dft", "energy_above_hull_meV_per_atom": 361, "magnetic_order": "none"}, "notes_on_the_results": {"notes": ["By Löwdin's projections, Cl's p orbital along the axis of Vzz holds 1.27 electrons, and the two across it 1.94 each on average. These counts move charge from anions to cations, so they compare only between sites with like neighbours, and to about 0.03 electron. In our tests such counts followed large changes of a gradient, but not always those of about 10%.", "Where the asymmetry is near 1, Vzz's sign and axis say little.", "The remaining notes are on the crystal's structure and ground state.", "Its volume ends 7% smaller than in the measured structure from which it began. The calculation leaves out thermal and zero-point expansion."]}, "run_times": {"this_property": ["r²SCAN+rVV10 single point with electric field gradients (38 atoms, 96 k-points): 22 s on 16 vCPUs (AMD EPYC).", "r²SCAN+rVV10 single point (38 atoms, 96 k-points): 25 s on 16 vCPUs (AMD EPYC).", "Together these used 13 vCPU-minutes."]}}